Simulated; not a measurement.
{"material": "amorphous Hf₀.₅Mg₀.₅O₀.₉₁N₀.₃₉ on 4H-SiC", "family": "amorphous insulators on GaN and silicon carbide", "design": {"channel": "4H-SiC", "host": "Hf", "guest": "Mg", "share": 0.5, "nitrogen": 0.3}, "what": "one cell of amorphous Hf₀.₅Mg₀.₅O₀.₉₁N₀.₃₉", "formula": "Hf25Mg25N20O45", "method": "Quenched from the melt with the learned potential PET-MAD, which also gave the vibrations, and relaxed with its cell in r²SCAN (our DFT code). The gap with vibrations is from one snapshot, so its difference from the gap at rest is noisy. A gap is at Γ. It passes over one filled level for every 20 anions, and up to as many empty ones that are spread over fewer than ten atoms. The optical permittivity is from r²SCAN in VASP.", "check_against_measurements": {"summary": "Barriers for holes were compared with 18 photoemission values from three groups, mostly of simple oxides on GaN. A change of insulator within one group's values was 0.63 eV off, against 1.03 eV for predicting no change, but among the metal oxides alone it was hardly better than predicting no change. Barriers for electrons failed the same check (1.6 eV off, no better than no change), and oxynitrides, the interface's own dipole and the other properties are unchecked.", "properties": {"barrier for holes": {"bar": "missed, with an error in a change of 0.63 eV, where 0.5 was allowed and predicting no change gives 1.03", "least_change_taken_as_resolved": "0.65 eV"}}, "failed": {"barrier for electrons": "an error in a change of 1.63 eV, against a bar of 0.50 and 1.60 for predicting no change"}}, "known_limit": "Against 12 measured cases on GaN and SiC, ten of this method's conduction edges were within about 0.8 eV, as often high as low. MgO's was about 3 eV too low, and that of an oxide of Al and Ti 1.5 eV too high. So a change in the barrier for electrons between insulators was no better than predicting none.", "caveats": ["By our own rule, a cell is partly crystallised if its cations' strongest Bragg peak is over half a perfect crystal's. Glassy ones have 0.15 to 0.4 of it, and some lie between.", "The hybrid's gaps of these glasses can miss those of real films by about 2 eV either way. Silica's is 9.9 eV against a measured 8.9 (Afanas'ev and Stesmans, 2000), and MgO's barriers on GaN are 2.3 eV for holes and 0.1 for electrons, against a measured 1.2 and 2.8 (Supardan and colleagues, 2019)."], "quench_ps": 13.8, "partly_crystallised": false, "density_g_cm3": 6.802, "optical_permittivity_zz": 4.234, "gap_ev": {"r2scan": 3.381, "hse06": 4.142, "dielectric_dependent_pbe0": 4.755, "dielectric_dependent_pbe0_with_vibrations": 4.683}, "cations": {"Hf": {"anions_around": 5.52, "median_bond_angstrom": 2.109}, "Mg": {"anions_around": 4.48, "median_bond_angstrom": 2.052}}, "largest_force_left_ev_angstrom": 0.03, "structure_from_learned_potential": {"lattice_angstrom": [[11.381, 0.0, 0.0], [0.0, 11.381, 0.0], [0.0, 0.0, 11.381]], "sites_fractional": [["Mg", 0.767, 0.4559, 0.6451], ["Hf", 0.7995, 0.8599, 0.4454], ["Hf", 0.8584, 0.4685, 0.9389], ["Hf", 0.1225, 0.2362, 0.4892], ["Hf", 0.8524, 0.9266, 0.7284], ["O", 0.9526, 0.2354, 0.3859], ["O", 0.9783, 0.8971, 0.8702], ["N", 0.1173, 0.0918, 0.6066], ["Mg", 0.0298, 0.127, 0.246], ["Mg", 0.8641, 0.764, 0.94], ["O", 0.0751, 0.6697, 0.7873], ["N", 0.9317, 0.7381, 0.3828], ["Hf", 0.169, 0.4716, 0.2471], ["O", 0.4827, 0.7033, 0.5747], ["O", 0.7985, 0.3717, 0.7919], ["O", 0.4212, 0.9981, 0.6021], ["O", 0.075, 0.2995, 0.1798], ["O", 0.291, 0.7713, 0.7199], ["O", 0.4788, 0.3752, 0.9977], ["Hf", 0.8109, 0.589, 0.4114], ["O", 0.8475, 0.1228, 0.6696], ["Mg", 0.2296, 0.6111, 0.6937], ["Hf", 0.9423, 0.6844, 0.1992], ["Hf", 0.5932, 0.0557, 0.6], ["Mg", 0.3951, 0.7587, 0.885], ["Mg", 0.2838, 0.0917, 0.6742], ["Mg", 0.2927, 0.4509, 0.4662], ["N", 0.2087, 0.8492, 0.4622], ["O", 0.9108, 0.0003, 0.4408], ["Hf", 0.6192, 0.901, 0.9455], ["O", 0.0006, 0.8638, 0.638], ["Mg", 0.4371, 0.5108, 0.2918], ["Hf", 0.0359, 0.2878, 0.0045], ["O", 0.717, 0.4443, 0.4707], ["O", 0.2891, 0.4592, 0.6379], ["N", 0.1989, 0.7729, 0.96], ["N", 0.6452, 0.1596, 0.4644], ["Mg", 0.5741, 0.7775, 0.3627], ["N", 0.8107, 0.7558, 0.7625], ["Mg", 0.9616, 0.686, 0.6578], ["O", 0.3948, 0.1298, 0.9829], ["Hf", 0.1157, 0.5945, 0.9483], ["N", 0.6885, 0.9135, 0.3244], ["Hf", 0.4328, 0.014, 0.1067], ["Mg", 0.8353, 0.1507, 0.487], ["N", 0.7112, 0.9199, 0.6048], ["O", 0.9377, 0.6226, 0.0123], ["O", 0.517, 0.3799, 0.7594], ["N", 0.1169, 0.7184, 0.2143], ["Mg", 0.3434, 0.7457, 0.2709], ["Hf", 0.0731, 0.9661, 0.5007], ["O", 0.551, 0.8146, 0.7978], ["O", 0.4785, 0.6224, 0.9685], ["O", 0.3199, 0.3806, 0.2613], ["O", 0.129, 0.4055, 0.4194], ["O", 0.7628, 0.6296, 0.2313], ["Hf", 0.3689, 0.8313, 0.5602], ["Mg", 0.0086, 0.1751, 0.7236], ["O", 0.6439, 0.5682, 0.6942], ["O", 0.9764, 0.5168, 0.274], ["N", 0.6126, 0.0111, 0.1081], ["O", 0.893, 0.548, 0.573], ["O", 0.3017, 0.2531, 0.4942], ["N", 0.6533, 0.2269, 0.9588], ["N", 0.2696, 0.5956, 0.3499], ["Mg", 0.3599, 0.498, 0.9968], ["Mg", 0.7337, 0.1427, 0.0888], ["O", 0.582, 0.4679, 0.2092], ["Hf", 0.6164, 0.6395, 0.1081], ["Hf", 0.4899, 0.2471, 0.8727], ["Hf", 0.6543, 0.746, 0.672], ["N", 0.6973, 0.7011, 0.4808], ["O", 0.112, 0.6252, 0.5632], ["O", 0.5998, 0.1491, 0.7449], ["Mg", 0.6194, 0.3362, 0.3837], ["O", 0.7622, 0.999, 0.8766], ["O", 0.8695, 0.0669, 0.152], ["Hf", 0.9542, 0.0183, 0.0023], ["Mg", 0.5676, 0.5538, 0.5343], ["Hf", 0.1504, 0.8568, 0.1072], ["Mg", 0.9228, 0.3526, 0.2498], ["O", 0.4479, 0.8823, 0.9906], ["N", 0.7043, 0.7795, 0.0355], ["O", 0.3034, 0.8965, 0.1871], ["Mg", 0.7653, 0.9042, 0.1641], ["O", 0.2567, 0.5248, 0.8531], ["N", 0.9393, 0.1683, 0.9006], ["N", 0.1121, 0.0403, 0.0719], ["O", 0.4742, 0.4302, 0.4554], ["O", 0.6841, 0.5155, 0.9839], ["O", 0.4259, 0.8537, 0.3928], ["N", 0.076, 0.3235, 0.6505], ["Hf", 0.6448, 0.3631, 0.0833], ["Hf", 0.1269, 0.7013, 0.4054], ["Hf", 0.6073, 0.0789, 0.3], ["Mg", 0.4166, 0.3399, 0.6221], ["N", 0.4319, 0.0895, 0.279], ["O", 0.2261, 0.9979, 0.8085], ["O", 0.186, 0.2588, 0.9198], ["O", 0.2119, 0.5181, 0.0814], ["N", 0.8476, 0.3572, 0.073], ["N", 0.0332, 0.4337, 0.9007], ["O", 0.1515, 0.0829, 0.3654], ["Hf", 0.1436, 0.8453, 0.8057], ["Hf", 0.1987, 0.3649, 0.7738], ["O", 0.4989, 0.6808, 0.2364], ["O", 0.9363, 0.8452, 0.1007], ["Hf", 0.7682, 0.1968, 0.8251], ["Mg", 0.3028, 0.9784, 0.3449], ["Mg", 0.3512, 0.2328, 0.331], ["Mg", 0.2315, 0.0991, 0.9426], ["Mg", 0.0425, 0.4688, 0.5561], ["Mg", 0.5686, 0.5187, 0.8454], ["O", 0.6644, 0.2397, 0.2245], ["O", 0.3372, 0.2388, 0.7479]]}, "structure_after_r2scan": {"lattice_angstrom": [[11.335, 0.0, 0.022], [0.0, 11.671, 0.088], [0.022, 0.088, 11.202]], "sites_fractional": [["Mg", 0.763, 0.458, 0.6483], ["Hf", 0.802, 0.8634, 0.4463], ["Hf", 0.8643, 0.4675, 0.9377], ["Hf", 0.1179, 0.2432, 0.489], ["Hf", 0.8534, 0.928, 0.7311], ["O", 0.9507, 0.236, 0.3914], ["O", 0.9804, 0.8955, 0.8705], ["N", 0.1174, 0.1002, 0.6097], ["Mg", 0.0151, 0.1179, 0.2569], ["Mg", 0.8622, 0.7606, 0.9406], ["O", 0.0766, 0.67, 0.7873], ["N", 0.9326, 0.7358, 0.3846], ["Hf", 0.1735, 0.5063, 0.2527], ["O", 0.4812, 0.7041, 0.5751], ["O", 0.804, 0.3699, 0.7919], ["O", 0.4221, 0.9997, 0.6008], ["O", 0.0676, 0.2666, 0.1749], ["O", 0.2928, 0.7667, 0.7202], ["O", 0.4841, 0.384, 0.9781], ["Hf", 0.806, 0.5942, 0.4167], ["O", 0.8516, 0.1201, 0.6721], ["Mg", 0.2362, 0.6091, 0.6903], ["Hf", 0.9409, 0.6812, 0.1983], ["Hf", 0.5936, 0.052, 0.6018], ["Mg", 0.3964, 0.7623, 0.8868], ["Mg", 0.2862, 0.0937, 0.6753], ["Mg", 0.2924, 0.4449, 0.4603], ["N", 0.2099, 0.8579, 0.4691], ["O", 0.9143, 0.0022, 0.4346], ["Hf", 0.6175, 0.9015, 0.9467], ["O", 0.0029, 0.8671, 0.6374], ["Mg", 0.443, 0.5153, 0.2961], ["Hf", 0.0265, 0.278, 0.0043], ["O", 0.7137, 0.4491, 0.4741], ["O", 0.2867, 0.4565, 0.6349], ["N", 0.2017, 0.7676, 0.9614], ["N", 0.6444, 0.1589, 0.4665], ["Mg", 0.5762, 0.78, 0.3665], ["N", 0.8135, 0.7579, 0.7619], ["Mg", 0.9605, 0.6892, 0.6585], ["O", 0.3877, 0.1368, 0.981], ["Hf", 0.1193, 0.5922, 0.9462], ["N", 0.686, 0.9182, 0.3296], ["Hf", 0.4284, 0.0182, 0.1033], ["Mg", 0.8351, 0.1473, 0.4908], ["N", 0.7133, 0.9198, 0.6055], ["O", 0.9391, 0.6199, 0.0081], ["O", 0.5322, 0.3708, 0.7421], ["N", 0.1192, 0.7086, 0.2171], ["Mg", 0.3519, 0.7503, 0.2766], ["Hf", 0.0767, 0.9761, 0.504], ["O", 0.5495, 0.8202, 0.7959], ["O", 0.4819, 0.6254, 0.9698], ["O", 0.3167, 0.3976, 0.2662], ["O", 0.123, 0.4119, 0.4136], ["O", 0.7645, 0.6249, 0.2342], ["Hf", 0.3724, 0.8348, 0.5649], ["Mg", 0.0173, 0.1777, 0.7381], ["O", 0.6433, 0.5716, 0.7015], ["O", 0.9838, 0.515, 0.2561], ["N", 0.609, 0.0138, 0.1074], ["O", 0.8914, 0.5514, 0.5782], ["O", 0.2978, 0.2603, 0.4843], ["N", 0.6517, 0.2293, 0.9582], ["N", 0.2755, 0.6076, 0.363], ["Mg", 0.3653, 0.5021, 0.9969], ["Mg", 0.7386, 0.1418, 0.085], ["O", 0.5762, 0.4696, 0.1972], ["Hf", 0.6168, 0.6365, 0.106], ["Hf", 0.4909, 0.2476, 0.8663], ["Hf", 0.656, 0.7453, 0.6754], ["N", 0.6976, 0.7064, 0.4846], ["O", 0.1113, 0.6276, 0.5647], ["O", 0.5977, 0.1398, 0.7489], ["Mg", 0.6195, 0.3328, 0.3959], ["O", 0.7611, 0.9924, 0.8783], ["O", 0.8659, 0.0559, 0.159], ["Hf", 0.9532, 0.0081, 0.0075], ["Mg", 0.5606, 0.5539, 0.5437], ["Hf", 0.1531, 0.8499, 0.1085], ["Mg", 0.9382, 0.3522, 0.2519], ["O", 0.4435, 0.8889, 0.9891], ["N", 0.7024, 0.7807, 0.0391], ["O", 0.3039, 0.895, 0.1901], ["Mg", 0.7595, 0.9042, 0.1663], ["O", 0.26, 0.5228, 0.8505], ["N", 0.9214, 0.1609, 0.9139], ["N", 0.1153, 0.0244, 0.065], ["O", 0.4761, 0.4316, 0.4582], ["O", 0.6907, 0.5153, 0.9817], ["O", 0.4294, 0.8582, 0.3943], ["N", 0.0718, 0.3278, 0.6485], ["Hf", 0.6505, 0.3621, 0.0812], ["Hf", 0.127, 0.7139, 0.4135], ["Hf", 0.6039, 0.0824, 0.2978], ["Mg", 0.415, 0.3389, 0.6164], ["N", 0.4281, 0.0962, 0.2749], ["O", 0.2335, 0.9864, 0.8024], ["O", 0.1494, 0.2263, 0.8809], ["O", 0.2194, 0.5235, 0.0811], ["N", 0.8502, 0.3552, 0.0718], ["N", 0.0421, 0.4292, 0.9049], ["O", 0.1517, 0.0845, 0.3658], ["Hf", 0.145, 0.8406, 0.8044], ["Hf", 0.1922, 0.3654, 0.7733], ["O", 0.505, 0.6806, 0.2414], ["O", 0.9378, 0.8388, 0.1024], ["Hf", 0.7668, 0.1991, 0.8217], ["Mg", 0.3047, 0.9814, 0.3467], ["Mg", 0.3346, 0.2384, 0.3131], ["Mg", 0.2283, 0.0898, 0.9344], ["Mg", 0.0414, 0.4744, 0.5551], ["Mg", 0.5673, 0.5053, 0.8471], ["O", 0.6636, 0.2398, 0.2235], ["O", 0.3379, 0.2411, 0.7469]]}, "run_times": ["r²SCAN and HSE06 on the channel's crystal in our DFT code (8 atoms): 8 s on 16 vCPUs (Intel Xeon).", "melt, quench and vibrations of the glass with PET-MAD, 6 runs (115 atoms): 2,309 to 3,335 s each on 4 vCPUs (AMD EPYC).", "r²SCAN relaxation of the glass in our DFT code, 6 runs (115 atoms): 183 to 632 s each on 16 vCPUs (AMD EPYC, Intel Xeon).", "levels of the glass in our DFT code, once with HSE06 and twice with dielectric-dependent PBE0, 6 runs (115 atoms): 439 to 1,338 s each on 16 vCPUs (AMD EPYC, Intel Xeon).", "melt and quench of the insulator on the channel with PET-MAD, 10 runs (289 atoms): 1,549 to 2,110 s each on 16 vCPUs (AMD EPYC).", "r²SCAN relaxation of the stack in our DFT code, 10 runs (385 atoms): 324 to 652 s each on 16 vCPUs (Intel Xeon)."]}